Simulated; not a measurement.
{"formula": "Cs3RbCd2Cl8", "space_group": "P-3m1", "property": "refractive index and optical absorption", "method": {"name": "r²SCAN+rVV10 by independent particles, moved to HSE06's gap, without excitons, local fields, phonons or spin–orbit coupling", "program": "dft", "known_error": "In our tests on 54 crystals with direct gaps over 1.2 eV, it missed the refractive index measured below the gap by 3% on average, while Abbe numbers were about a quarter too high, and absorption near the edge was often only half the measured."}, "notes": ["The onsets rest on HSE06's gap, which is too narrow in such halides, and leave out excitons, which lower a real edge and so take back part of that error. In our tests on five, that gap lay from 1.5 eV under the measured edge of absorption to 0.3 above it.", "The remaining notes are on the crystal's structure and ground state.", "The gap of a halide in r²SCAN+rVV10 is typically 25 to 35% too narrow, by our tests."], "structure": {"cell": {"a": 7.673, "c": 9.931}, "sites": [["Cs", "1a", 0, 0, 0], ["Cs", "2d", "1/3", "2/3", 0.3937], ["Rb", "1b", 0, 0, 0.5], ["Cd", "2d", "1/3", "2/3", 0.8242], ["Cl", "2d", "1/3", "2/3", 0.0654], ["Cl", "6i", 0.1694, 0.8306, 0.7056]], "relaxed_in": "r²SCAN+rVV10", "starting_structure": "a calculated one from the Alexandria database"}, "values": {"refractive_index_at_long_wavelengths": 1.61, "electronic_permittivity": 2.6, "refractive_index_at_589_nm": 1.63, "refractive_index_at_589_nm_by_polarisation": {"across c": 1.62, "along c": 1.67}, "birefringence_at_long_wavelengths": 0.048, "birefringence_at_589_nm": 0.052, "abbe_number": 42, "onset_of_direct_absorption_at_1_per_μm_eV": 5.55, "onset_above_band_gap_eV": 0.02, "onset_of_direct_absorption_at_10_per_μm_eV": 6.17, "direct_absorption_at_589_nm_per_μm": 0, "efficiency_of_an_ideal_solar_cell_0.5_μm_thick_by_direct_absorption_percent": 0.0}, "ground_state": {"method": "r²SCAN+rVV10", "program": "dft", "energy_above_hull_meV_per_atom": 97, "magnetic_order": "none"}, "notes_on_the_results": {"notes": ["Every transition is moved up by 0.81 eV, which makes the least direct gap 5.52 eV, as in HSE06. That is also its band gap.", "The transition across r²SCAN+rVV10's least direct gap, at Γ, is allowed: its Kane energy 2|p|²/m is 3.31 eV, as a mean over polarisations (5.0 across c and 0.00 along c). That is summed over the 2 transitions within about 0.03 eV of the lowest.", "Some polarisation reaches 1 per μm at 5.53 eV, and at 5.84 eV all of them do, a spread of 0.30 eV. By axis, it is first reached at 5.53 eV across c and 5.84 eV along c.", "Up to 13 eV, the mean ε₂, smoothed by 0.1 eV, has peaks of 1.8 at 6.9 eV and 3.3 at 8.8 eV."]}, "run_times": {"this_property": ["HSE06 single point with band energies (14 atoms, 18 k-points, bands at 2 k-points): 18 s on 16 vCPUs (AMD EPYC).", "r²SCAN+rVV10 single point with independent-particle optics (14 atoms, 36 k-points, 152 bands, k·p interpolation between the k-points): 77 s on 4 vCPUs (Intel Xeon).", "r²SCAN+rVV10 single point with independent-particle optics (14 atoms, 36 k-points, 1 k-point for the optics, 46 empty bands): 44 s on 4 vCPUs (Intel Xeon).", "Together these used 13 vCPU-minutes."]}}